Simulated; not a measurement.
{"formula": "RbFe2Br8", "space_group": "C2/m", "property": "relaxed structure and formation energy", "method": {"name": "r²SCAN+U+rVV10 (U = 2.5 eV on Fe)", "program": "dft", "known_error": "On oxides and halides with a U in our tests, it missed measured formation enthalpies by 0.03 eV per atom and volumes by 2% on average. Its competing phases and elements may have used any of our builds. Put on one zero, their energies agreed within 0.13 meV per atom in nine of ten, but about one magnetic run in fifty ended in another state."}, "notes": ["The hull is built from a list of measured and predicted phases of these elements, in the same method. Most of those were relaxed by a learned potential and then loosely by DFT, which in a few left the potential's cell as it was.", "The energies of the metals with a U, and of O₂, F₂ and Cl₂, each have a shift that is fitted to measured formation enthalpies.", "The states at the Fermi level are averaged over about 0.1 eV.", "A label such as Br1 counts that element's sites, in the structure's order.", "The formation energy is relative to bcc Rb, Fe's fitted energy and solid Br₂.", "Our list of phases has no other structure of this formula, so none was compared.", "r²SCAN+U+rVV10 can choose the wrong magnetic order, or give one to a crystal that really has none."], "caution": "Some of these results are doubtful; see the notes after them.", "structure": {"cell": {"a": 13.796, "b": 6.605, "c": 8.859, "beta": 111.68}, "sites": [["Rb", "2a", 0, 0, 0], ["Fe", "4i", 0.2001, 0, 0.6719], ["Br", "4i", 0.1791, 0, 0.3996], ["Br", "4i", 0.376, 0, 0.8427], ["Br", "8j", 0.1072, 0.2618, 0.739]], "relaxed_in": "r²SCAN+U+rVV10 (U = 2.5 eV on Fe)", "before_relaxation": {"source": "a calculated one from the Alexandria database", "space_group": "C2/m", "cell": {"a": 14.359, "b": 7.014, "c": 9.194, "beta": 112.64}, "sites": [["Rb", "2a", 0, 0, 0], ["Fe", "4i", 0.1997, 0, 0.6934], ["Br", "4i", 0.1633, 0, 0.4251], ["Br", "4i", 0.3755, 0, 0.8277], ["Br", "8j", 0.1283, 0.2585, 0.7697]]}}, "values": {"formation_energy_eV_per_atom": -0.77, "energy_above_hull_meV_per_atom": 95, "band_gap_eV": 0.0, "states_at_fermi_level_per_eV_per_atom": 0.11, "unenhanced_sommerfeld_coefficient_mJ_per_K2_per_mol_of_atoms": 0.25, "density_g_per_cm3": 3.7, "volume_Å3_per_atom": 34.1, "magnetic_order": "antiferromagnetic", "kind_of_order_is_decided_in_this_method": true, "net_moment_μB_per_formula_unit": 0.0, "dimensions_of_bonding": 3, "is_polar": false, "nearest_neighbours_Å": {"Fe–Br": 2.32, "Rb–Br": 3.49}, "neighbours": {"Rb": "10 Br (2 at 3.49, 4 at 3.61 and 4 at 3.74 Å)", "Fe": "4 Br (1 at 2.32, 1 at 2.34 and 2 at 2.36 Å) [FeBr₄ tetrahedron, angles 94 to 113°]", "Br1": "1 Fe at 2.32 Å and 1 Rb at 3.49 Å", "Br2": "1 Fe at 2.34 Å and 2 Rb at 3.74 Å", "Br3": "1 Fe at 2.36 Å and 1 Rb at 3.61 Å"}, "lowest_mixture_of_other_formulas": [{"formula": "FeBr3", "space_group": "R-3", "share_of_atoms": 0.485, "formation_energy_eV_per_atom": -0.658, "structure_is_from": "the Materials Project"}, {"formula": "Rb3Fe2Br9", "space_group": "P6_3/mmc", "share_of_atoms": 0.424, "formation_energy_eV_per_atom": -1.287, "structure_is_by_analogy": true}, {"formula": "Br2", "share_of_atoms": 0.091}], "energy_above_that_mixture_meV_per_atom": 95}, "notes_on_the_results": {"notes": ["DFT reaches this structure both by itself and after a learned potential has taken the relaxation's first steps. No distortion of lower symmetry was looked for, except any that an order of spins or orbitals brings, so the crystal may be unstable against one.", "Occupations of the d shells' natural orbitals, out of 1 for each spin, with U = 2.5 eV on Fe: Fe, majority 1.00 × 4, 0.98 and minority 0.30, 0.28, 0.25, 0.13, 0.12.", "The electrons with a U may settle in several states, and this is the lowest that a search found in this cell.", "Its Fermi level lies about 0.7 eV below a gap of about 1.2 eV, with 1 hole between them for every 11 atoms.", "The crystal comes out as a metal with its U, which suits insulators: a U favours moments, and an order of charges or orbitals that would open a gap can be missed."]}, "run_times": {"relaxation_and_ground_state": ["The learned potential PET-OMat, first guess at the structure, which DFT may not use (11 atoms): 13 s on 4 vCPUs (AMD EPYC).", "r²SCAN+U+rVV10 single point, 8 runs (11 atoms): from 13 s (72 k-points, light settings) to 28 s (30 k-points, spin-polarised) on 4 vCPUs (Intel Xeon), summing to 3.0 min.", "r²SCAN+U+rVV10 single point, 13 runs (spin-polarised): from 8 s (22 atoms, 36 k-points, light settings) to 46 s (11 atoms, 240 k-points) on 16 vCPUs, summing to 4.3 min.", "r²SCAN+U+rVV10 search for the lowest filling of the orbitals, 3 runs (11 atoms, spin-polarised, light settings): from 61 s (12 k-points) to 3.8 min (8 k-points) on 4 vCPUs (Intel Xeon), summing to 7.2 min.", "r²SCAN+U+rVV10 relaxation, 4 runs (11 atoms, spin-polarised): from 9 s (45 k-points, 2 steps) to 53 s (120 k-points, 5 steps) on 16 vCPUs (Intel Xeon), summing to 2.0 min.", "r²SCAN+U+rVV10 single point with band energies (11 atoms, 240 k-points, bands at 185 k-points, spin-polarised): 85 s on 16 vCPUs (Intel Xeon).", "Together these used 2.8 vCPU-hours."]}}